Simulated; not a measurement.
{"formula": "SiP2S6", "space_group": "R3", "property": "relaxed structure and formation energy", "method": {"name": "r²SCAN+rVV10", "program": "dft", "known_error": "On layered crystals in our tests, it missed measured formation enthalpies by 0.08 eV per atom and volumes by 1.9% on average. Its competing phases and elements may have used any of our builds. Put on one zero, their energies agreed within 0.13 meV per atom in nine of ten, but about one magnetic run in fifty ended in another state."}, "notes": ["A learned potential took the relaxation's first steps, and DFT finished it. No distortion of lower symmetry was looked for, except any that an order of spins or orbitals brings, so the crystal may be unstable against one.", "The hull is built from a list of measured and predicted phases of these elements, in the same method. Most of those were relaxed by a learned potential and then loosely by DFT, which in a few left the potential's cell as it was.", "A label such as P1 counts that element's sites, in the structure's order.", "Our list of phases has no other structure of this formula, so none was compared.", "The gap in r²SCAN+rVV10 is typically 20 to 30% too narrow, by our tests."], "structure": {"cell": {"a": 5.808, "c": 18.972}, "sites": [["Si", "3a", 0, 0, 0], ["P", "3a", 0, 0, 0.276], ["P", "3a", 0, 0, 0.3897], ["S", "9b", 0.0093, 0.3102, 0.0811], ["S", "9b", 0.0088, 0.6999, 0.9186]], "relaxed_in": "r²SCAN+rVV10", "before_relaxation": {"source": "a calculated one from the Alexandria database", "space_group": "R3", "cell": {"a": 5.889, "c": 21.353}, "sites": [["Si", "3a", 0, 0, 0], ["P", "3a", 0, 0, 0.2823], ["P", "3a", 0, 0, 0.3841], ["S", "9b", 0.0174, 0.3082, 0.0733], ["S", "9b", 0.0175, 0.7096, 0.9266]]}}, "values": {"formation_energy_eV_per_atom": -0.355, "energy_above_hull_meV_per_atom": 41, "cohesive_energy_eV_per_atom": 3.73, "band_gap_eV": 1.93, "gap_is_direct": false, "least_direct_gap_eV": 2.17, "density_g_per_cm3": 2.54, "volume_Å3_per_atom": 20.53, "magnetic_order": "none", "dimensions_of_bonding": 2, "is_polar": true, "nearest_neighbours_Å": {"P–S": 2.04, "Si–S": 2.35}, "neighbours": {"Si": "6 S at 2.35 Å [SiS₆ octahedron, angles 81 to 100°]", "P1": "3 S at 2.04 Å and 1 P at 2.16 Å", "P2": "3 S at 2.04 Å and 1 P at 2.16 Å", "S1": "1 P at 2.04 Å and 1 Si at 2.35 Å (P–S–Si 106°)", "S2": "1 P at 2.04 Å and 1 Si at 2.35 Å (P–S–Si 107°)"}, "lowest_mixture_of_other_formulas": [{"formula": "P4S9", "space_group": "P2_1/c", "share_of_atoms": 0.361, "formation_energy_eV_per_atom": -0.213, "structure_is_from": "the Materials Project"}, {"formula": "SiS2", "space_group": "P2_1/c", "share_of_atoms": 0.333, "formation_energy_eV_per_atom": -0.753, "structure_is_from": "the Materials Project"}, {"formula": "P4S7", "space_group": "P2_1/c", "share_of_atoms": 0.306, "formation_energy_eV_per_atom": -0.223, "structure_is_from": "the Materials Project"}], "energy_above_that_mixture_meV_per_atom": 41}, "notes_on_the_results": {"notes": ["Through its 6 S, Si shares corners with 6 P. Through its 3 S, each P shares corners with 3 Si.", "The strongest bonds, judged by their lengths, form layers, and the shortest contact between those is S–S at 3.70 Å.", "The formation energy is relative to diamond Si, black P (measured enthalpies usually start from red P or else from white P, which lies higher) and orthorhombic S₈.", "The SiS₂ in the mixture lies 7 meV per atom below a measured form, which is in space group Ibam (COD 1010272).", "No moments survive from a start with parallel spins.", "The band gap is indirect, from a point near k = (0.64, −0.33, 0.95) to Γ. The least direct gap lies at a point near k = (0.6, −0.29, 1.07). Here k is in the reciprocal axes of the conventional cell."]}, "run_times": {"relaxation_and_ground_state": ["The learned potential PET-MAD, first guess at the structure, which DFT may not use (9 atoms): 21 s on 4 vCPUs (AMD EPYC).", "r²SCAN+rVV10 single point (9 atoms, 4×4×4 k-mesh, spin-polarised): 10 s on 4 vCPUs (AMD EPYC).", "r²SCAN+rVV10 relaxation (9 atoms, 4×4×4 k-mesh, 8 steps): 14 s on 4 vCPUs (AMD EPYC).", "r²SCAN+rVV10 relaxation (9 atoms, 245 k-points, 2 steps): 6 s on 16 vCPUs (AMD EPYC).", "r²SCAN+rVV10 single point with band energies, 4 runs (9 atoms, 4×4×4 k-mesh): from 8 s (bands at 15 k-points) to 14 s (bands at 55 k-points) on 4 vCPUs (AMD EPYC), summing to 43 s.", "Together these used 7.5 vCPU-minutes."]}}